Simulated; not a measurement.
{"material": "amorphous Al₅₉Si₂₂La₁₉ oxide", "family": "amorphous high-κ oxides", "design": {"base": "Al", "second": "La", "second_percent": 19, "third": "Si", "third_percent": 22, "fourth": null, "fourth_percent": 0, "nitrogen": 0}, "nominal_atomic_percent": {"Al": 22.61, "La": 7.28, "O": 61.69, "Si": 8.43}, "method": "One cell of this glass, which learned potentials quenched from the melt and DFT then relaxed. One cell's values scatter about the glass's. Springs kept the hot anions from pairing. So fast a quench leaves more disorder than a real glass has, and the composition may really crystallise or unmix. VASP then calculated the cells in r²SCAN+rVV10 at one k-point, without spin. A cell counts as relaxed if no force is over 0.15 eV/Å. A learned potential proposes how the ions follow a strain or a field, and directions in which it slides are pinned. That can leave one cell's modulus a fifth too high. The moduli are Voigt's averages, an upper bound. Neighbours are counted within 1.32 times the cation's usual distance to its three nearest anions, and their means are over the cations. The mean bond length averages each kind of bond's median. The formation energy is from the elements' crystals and molecules, whose runs had their own cutoff and k-meshes, with no correction. The electrons' responses are plain r²SCAN's. The spectrum is of independent electrons on a finer mesh, with the empty bands raised by HSE06's shift. Tauc's line is fitted where α is 30,000 to 200,000 per cm, and no gap is given where it ends well below the cells' lowest transitions. The index is at 633 nm, from ε∞ in a finite field, with that spectrum's dispersion.", "check_against_measurements": {"summary": "Against measurements on dense films and bulk glasses of oxides and oxynitrides, this method's mean error, and its root-mean-square error in a change, were: density 1% low and 5% (45 cases); Young's modulus 18% low and 21% (29 cases); index 1% high and 3% (34 cases); dielectric constant κ 3% low and 37% (76 cases); Tauc gap 13% low and 23% (31 cases, and 1 with no value). Over amorphous materials of all sorts, they were 1% high and 2% for 50 bond lengths, and 1% high and 13% for 53 coordination numbers. No formation energy or thermal conductivity was compared.", "properties": {"density": {"bar": "met", "least_change_taken_as_resolved": "12%"}, "Young's modulus": {"bar": "missed, with an error in a change of 21% (23% among films), against a bar of 11% and 64% for predicting no change", "least_change_taken_as_resolved": "26%"}, "refractive index": {"bar": "missed, with an error in a change of 4.1% among films, against a bar of 3.5% and 19% for predicting no change", "least_change_taken_as_resolved": "7%"}, "dielectric constant κ": {"bar": "missed, with an error in a change of 37% (45% among films), against a bar of 15% and 90% for predicting no change", "least_change_taken_as_resolved": "57%"}, "Tauc gap": {"bar": "missed, with an error in a change of 23%, against a bar of 9% and 39% for predicting no change", "least_change_taken_as_resolved": "26%"}, "mean bond length": {"bar": "missed, with an error in a change of 2.7% among films, against a bar of 2% and 22% for predicting no change", "least_change_taken_as_resolved": "4%"}, "mean coordination number": {"bar": "missed, with an error in a change of 13% (15% among films), against a bar of 10% and 69% for predicting no change", "least_change_taken_as_resolved": "17%"}}}, "atoms_in_the_cell": {"Al": 22, "La": 8, "O": 61, "Si": 8}, "density_g_per_cm3": 3.698, "youngs_modulus_gpa": 87.524, "mean_coordination": 4.737, "mean_bond_length_angstrom": 1.993, "formation_energy_ev_per_atom": -3.301, "static_dielectric_constant": 10.247, "refractive_index": 1.708, "tauc_gap_ev": 6.469, "bulk_modulus_gpa": 63.699, "shear_modulus_gpa": 34.431, "electronic_dielectric_constant": 2.873, "hse06_gap_between_levels_at_gamma_ev": 5.633, "failures": [], "structure_from_the_learned_potential": {"cubic_cell_side_angstrom": 10.911, "positions_angstrom": {"Al": [[6.825, 4.789, 2.439], [9.738, 2.354, 6.895], [2.802, 8.493, 1.558], [8.034, 2.86, 1.34], [9.494, 6.294, 3.448], [1.339, 7.054, 8.596], [10.865, 1.87, 3.829], [8.161, 6.397, 0.537], [6.313, 2.417, 3.838], [4.633, 3.044, 6.724], [8.3, 4.913, 8.334], [2.721, 0.085, 3.234], [0.833, 8.292, 3.776], [6.945, 2.087, 8.343], [0.762, 0.225, 7.976], [2.504, 1.079, 5.665], [2.138, 5.404, 4.836], [9.664, 8.964, 1.617], [4.569, 4.48, 4.059], [10.71, 5.211, 6.68], [1.15, 9.712, 10.535], [5.465, 8.349, 0.349]], "La": [[6.267, 8.008, 3.306], [3.942, 0.329, 10.011], [3.192, 8.911, 5.82], [1.892, 3.41, 8.545], [9.156, 8.369, 9.074], [5.514, 5.158, 10.084], [3.021, 2.952, 1.646], [6.457, 10.612, 6.391]], "O": [[5.505, 3.352, 5.225], [2.004, 5.86, 9.692], [3.29, 0.699, 1.736], [8.232, 9.662, 2.585], [10.694, 5.154, 2.891], [7.558, 1.231, 1.072], [3.893, 5.655, 5.471], [6.001, 10.015, 0.283], [5.061, 3.131, 2.827], [3.674, 5.137, 0.614], [6.938, 8.866, 8.109], [1.775, 7.072, 4.55], [4.492, 8.263, 1.803], [0.736, 8.534, 9.278], [1.501, 1.048, 4.178], [6.842, 4.144, 0.775], [1.13, 4.497, 0.696], [9.899, 5.949, 5.301], [4.955, 7.746, 9.701], [9.17, 8.242, 6.477], [3.377, 2.559, 10.032], [7.901, 6.074, 7.083], [6.993, 3.79, 8.661], [5.452, 8.935, 5.172], [0.363, 9.313, 5.13], [10.239, 10.264, 7.403], [6.554, 0.989, 9.637], [5.663, 5.671, 3.365], [6.511, 6.996, 0.689], [8.215, 1.567, 7.281], [2.848, 4.367, 3.631], [2.188, 9.276, 3.072], [10.22, 2.527, 5.266], [4.498, 9.561, 7.802], [1.462, 0.241, 9.569], [8.556, 10.193, 10.393], [0.624, 2.749, 2.451], [10.249, 7.878, 2.999], [4.204, 4.537, 7.783], [8.23, 5.887, 2.24], [9.663, 4.05, 7.564], [8.217, 5.909, 9.763], [2.717, 6.965, 7.437], [5.477, 1.713, 7.427], [3.731, 0.162, 4.731], [2.821, 9.389, 0.073], [2.048, 10.785, 6.841], [7.641, 3.311, 3.077], [0.176, 9.735, 1.037], [0.28, 1.897, 7.805], [1.889, 7.036, 1.278], [6.955, 0.772, 4.038], [10.784, 6.434, 7.916], [9.55, 3.597, 0.922], [9.238, 7.735, 0.457], [7.997, 7.041, 4.465], [5.26, 6.937, 7.351], [1.372, 4.696, 6.255], [2.998, 2.487, 6.537], [8.757, 10.331, 5.12], [9.593, 0.929, 3.099]], "Si": [[10.846, 4.04, 1.765], [3.981, 5.998, 7.049], [9.952, 9.587, 5.97], [8.626, 6.825, 5.905], [2.188, 5.746, 0.393], [7.274, 0.119, 10.832], [8.39, 0.038, 3.59], [5.438, 8.309, 8.257]]}}, "structure_relaxed_by_dft": {"cubic_cell_side_angstrom": 10.927, "positions_angstrom": {"Al": [[6.856, 4.804, 2.443], [9.745, 2.367, 6.902], [2.809, 8.522, 1.563], [8.044, 2.857, 1.337], [9.515, 6.314, 3.451], [1.34, 7.064, 8.614], [10.899, 1.86, 3.834], [8.178, 6.414, 0.531], [6.312, 2.415, 3.843], [4.644, 3.06, 6.748], [8.296, 4.918, 8.34], [2.762, 0.086, 3.249], [0.843, 8.306, 3.777], [6.954, 2.085, 8.353], [0.755, 0.231, 7.981], [2.516, 1.1, 5.674], [2.137, 5.413, 4.849], [9.69, 8.981, 1.614], [4.569, 4.476, 4.067], [10.727, 5.228, 6.693], [1.162, 9.734, 10.547], [5.478, 8.359, 0.348]], "La": [[6.265, 7.996, 3.309], [3.964, 0.341, 10.046], [3.171, 8.931, 5.844], [1.876, 3.412, 8.579], [9.174, 8.372, 9.076], [5.513, 5.163, 10.113], [3.01, 2.947, 1.66], [6.421, 10.637, 6.377]], "O": [[5.51, 3.353, 5.238], [1.994, 5.868, 9.713], [3.318, 0.695, 1.738], [8.254, 9.669, 2.583], [10.699, 5.15, 2.915], [7.575, 1.228, 1.059], [3.896, 5.655, 5.478], [6.026, 10.019, 0.279], [5.042, 3.112, 2.844], [3.673, 5.147, 0.625], [6.949, 8.889, 8.102], [1.785, 7.089, 4.562], [4.5, 8.278, 1.801], [0.741, 8.546, 9.302], [1.532, 1.058, 4.173], [6.853, 4.149, 0.781], [1.129, 4.523, 0.724], [9.917, 5.965, 5.311], [4.988, 7.75, 9.712], [9.171, 8.248, 6.485], [3.372, 2.566, 10.062], [7.897, 6.066, 7.079], [6.993, 3.79, 8.685], [5.426, 8.947, 5.16], [0.342, 9.325, 5.121], [10.256, 10.273, 7.409], [6.569, 0.973, 9.638], [5.678, 5.658, 3.373], [6.525, 7.008, 0.707], [8.221, 1.578, 7.281], [2.845, 4.375, 3.642], [2.212, 9.295, 3.091], [10.264, 2.515, 5.279], [4.497, 9.573, 7.814], [1.476, 0.238, 9.567], [8.582, 10.202, 10.395], [0.622, 2.744, 2.45], [10.28, 7.884, 2.987], [4.219, 4.553, 7.802], [8.254, 5.9, 2.234], [9.669, 4.066, 7.568], [8.218, 5.925, 9.768], [2.72, 6.975, 7.453], [5.478, 1.716, 7.446], [3.761, 0.186, 4.758], [2.838, 9.406, 0.067], [2.031, 10.81, 6.829], [7.64, 3.309, 3.073], [0.196, 9.749, 1.043], [0.262, 1.903, 7.828], [1.893, 7.067, 1.277], [6.968, 0.771, 4.029], [10.797, 6.455, 7.928], [9.564, 3.601, 0.926], [9.248, 7.754, 0.454], [8.017, 7.05, 4.459], [5.261, 6.96, 7.344], [1.38, 4.716, 6.279], [3.008, 2.498, 6.568], [8.746, 10.337, 5.131], [9.623, 0.915, 3.118]], "Si": [[10.858, 4.044, 1.778], [3.986, 6.007, 7.056], [9.95, 9.596, 5.976], [8.63, 6.83, 5.911], [2.186, 5.763, 0.402], [7.296, 0.11, 10.836], [8.404, 0.029, 3.595], [5.451, 8.323, 8.262]]}}, "run_times": ["melt and quench on the learned potential PET-MAD-S 1.6 (with VASP's single points, to correct its pressure), 6 runs (99 to 102 atoms): 2,901 to 5,068 s each on 4 vCPUs (AMD EPYC, Intel Xeon).", "r²SCAN+rVV10 relaxation in VASP, 6 runs (99 to 102 atoms): 300 to 966 s each on 16 vCPUs (AMD EPYC, Intel Xeon).", "r²SCAN response to a field in VASP, 4 runs (99 to 102 atoms): 908 to 1,884 s each on 16 vCPUs (AMD EPYC, Intel Xeon).", "r²SCAN+rVV10 force constants in VASP, 4 runs (99 to 102 atoms): 519 to 907 s each on 16 vCPUs (AMD EPYC).", "r²SCAN+rVV10 elastic constants in VASP, with no result, 2 runs: 1,074 to 1,087 s each on 16 vCPUs (AMD EPYC).", "HSE06 levels in VASP, 4 runs (99 to 102 atoms): 146 to 223 s each on 16 vCPUs (AMD EPYC, Intel Xeon).", "r²SCAN optical spectrum in VASP, 4 runs (99 to 102 atoms): 482 to 948 s each on 16 vCPUs (AMD EPYC, Intel Xeon).", "r²SCAN+rVV10 elastic constants in VASP, 4 runs (99 to 102 atoms): 793 to 1,493 s each on 16 vCPUs (AMD EPYC, Intel Xeon)."]}